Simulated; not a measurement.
{"material": "amorphous C₄₃H₃₂Si₁₅B₁₀ at 2.327 g/cm³", "nominal_atomic_percent": {"B": 10.0, "C": 43.0, "H": 32.0, "Si": 15.0}, "how_its_cells_were_made": "Learned potentials (NEPs) cooled 6 melts of about 129 atoms (starting temperature 3900 to 4000 K) at 8.5 to 140 K/ps, at the stated density. Of several coolings of each, the amorphous one of lowest energy was annealed by the learned potential PET-MAD. The amorphous ones were 6 from the NEP fitted to PBEsol. VASP, in r²SCAN+rVV10 without spin, then relaxed each glass's atoms at 0 K. Springs hindered gas molecules from forming while it was hot. The density is an input. So fast a quench leaves far more dangling bonds than a real film has, and the composition may really crystallise or unmix.", "cell": "Number 4 of 6. One cell's values scatter about the glass's.", "atoms_in_the_cell": {"B": 13, "C": 55, "H": 41, "Si": 19}, "structure": {"method": "A learned potential's quench, last relaxed in r²SCAN+rVV10 by our DFT code.", "cubic_cell_side_angstrom": 9.94, "positions_angstrom": {"B": [[4.2, 3.96, 7.22], [3.48, 7.24, 9.31], [7.57, 8.13, 4.27], [9.23, 9.28, 2.5], [2.13, 1.14, 1.17], [9.54, 1.01, 2.27], [7.75, 0.1, 5.9], [2.9, 3.0, 5.18], [2.68, 9.58, 5.54], [0.28, 6.44, 6.94], [5.36, 8.85, 6.38], [7.87, 2.01, 5.15], [8.96, 0.37, 0.77]], "C": [[5.7, 6.52, 3.41], [8.48, 8.75, 5.43], [3.9, 7.27, 4.99], [0.78, 5.77, 2.88], [1.25, 0.11, 5.53], [0.79, 2.95, 8.05], [6.6, 7.51, 8.02], [1.22, 8.35, 8.81], [5.72, 1.16, 9.1], [5.56, 4.67, 6.99], [1.34, 5.81, 8.58], [7.1, 0.14, 7.42], [2.34, 8.13, 9.8], [6.44, 9.03, 0.3], [2.12, 7.52, 1.32], [7.35, 6.01, 5.14], [7.87, 8.44, 2.77], [8.73, 4.64, 0.13], [6.3, 1.43, 7.73], [2.02, 4.46, 1.11], [6.43, 7.11, 4.62], [1.49, 3.74, 5.03], [4.93, 5.27, 3.99], [4.98, 0.1, 5.51], [6.43, 2.72, 5.07], [8.57, 1.86, 1.36], [8.23, 9.9, 8.43], [3.44, 4.87, 1.52], [3.21, 0.2, 1.7], [3.82, 8.24, 3.81], [5.45, 9.58, 9.2], [7.58, 2.67, 3.78], [0.56, 8.41, 3.02], [7.95, 9.36, 9.87], [9.38, 5.09, 7.01], [5.29, 7.44, 5.66], [8.94, 2.13, 6.23], [1.14, 6.94, 5.74], [3.43, 2.69, 3.69], [3.65, 5.82, 4.69], [4.87, 7.63, 2.7], [2.48, 1.22, 9.48], [0.8, 7.11, 2.06], [0.53, 7.06, 8.4], [5.8, 3.4, 1.64], [1.1, 1.47, 2.41], [3.56, 2.67, 6.58], [3.55, 6.82, 7.83], [2.67, 5.65, 8.29], [3.39, 4.35, 8.48], [0.97, 4.39, 2.18], [6.02, 8.95, 7.81], [3.87, 9.69, 4.49], [8.3, 3.91, 3.32], [5.85, 0.71, 2.78]], "H": [[4.85, 1.78, 9.32], [8.43, 8.38, 9.91], [6.31, 4.29, 7.69], [6.3, 4.32, 1.31], [9.02, 4.26, 4.06], [5.26, 3.04, 0.75], [1.6, 0.8, 8.98], [6.33, 7.94, 0.23], [1.63, 8.88, 7.94], [2.08, 3.49, 0.62], [0.9, 0.96, 4.97], [0.05, 0.41, 0.16], [6.97, 7.23, 9.0], [9.56, 6.95, 9.0], [8.44, 8.12, 6.32], [4.21, 4.52, 9.19], [1.68, 5.17, 0.37], [0.27, 2.04, 8.32], [7.78, 4.27, 9.66], [8.98, 9.25, 7.98], [1.51, 0.78, 3.16], [8.27, 5.92, 4.56], [8.71, 0.93, 8.54], [7.47, 7.39, 7.38], [9.59, 1.28, 6.39], [8.3, 5.07, 6.94], [7.67, 6.29, 6.12], [7.98, 7.46, 2.27], [9.71, 5.81, 3.31], [9.09, 0.45, 3.36], [0.47, 9.02, 9.22], [8.6, 5.71, 0.35], [6.94, 2.3, 7.81], [6.44, 6.16, 2.69], [7.61, 4.72, 3.13], [9.92, 7.08, 1.34], [6.48, 1.43, 9.83], [3.6, 5.33, 5.69], [8.46, 2.3, 7.19], [0.85, 0.12, 6.55], [4.03, 4.51, 0.69]], "Si": [[0.34, 8.45, 4.87], [2.75, 7.74, 6.36], [3.77, 6.7, 1.32], [6.35, 0.87, 4.48], [0.22, 3.53, 6.34], [5.11, 1.76, 6.34], [1.74, 5.61, 4.51], [1.6, 3.03, 3.28], [4.03, 1.0, 3.12], [6.15, 4.54, 5.26], [2.56, 2.68, 8.3], [2.39, 8.73, 2.63], [3.56, 9.67, 9.88], [6.94, 2.06, 2.17], [6.17, 8.96, 2.12], [0.04, 4.5, 8.68], [4.42, 3.99, 2.79], [9.2, 3.61, 1.63], [5.28, 6.48, 7.25]]}}, "density": {"method": "It's an input.", "g_per_cm3": 2.33}, "pressure": {"method": "The static pressure at that density, in r²SCAN+rVV10 by our DFT code.", "known_error": "It was within 1.5 GPa of VASP's in 19 films. It depends on the quench, and isn't a prediction of a deposited film's stress.", "gpa": 6.3}, "thermal_conductivity": {"method": "Calculated by the harmonic theory of Allen and Feldman, in r²SCAN+rVV10 without spin, by our plane-wave PAW DFT code. That relaxed the cell's atoms again at its volume, to 0.003 eV/Å, and found its force constants by perturbation theory, at 500 eV and the k-point (¼, ¼, ¼). They were interpolated to 4×4×4 wavevectors, with the long-ranged forces of the Born charges. A mode's diffusivity sums its couplings to the others by the heat flux, and we gave that sum's delta function a Gaussian's standard deviation of 2.1 meV, which is four spacings of the lower half of the modes. The modes have Bose–Einstein statistics, and the structure is frozen at every temperature. Anharmonicity, the long free paths of sound waves, any electrons' heat and a film's interfaces are left out.", "known_error": "It failed its check, and can read far too low. For 17 films of silicon nitride, silicon and carbon at room temperature, it gave a median 0.7 of the measured value, and 0.4 to 1.0 for eight in ten. It told them apart no better than one constant does. Hydrogenated silicon came out at a third of the measured value, and a bulk diamond-like carbon at under a tenth. Three carbon films read 0.8 to 1.5 at room temperature, and 0.4 to 0.9 at 100 K.", "cautions": ["Some of these results are doubtful; see the notes after them."], "at_300_k_w_per_m_k": 0.997, "along_x_y_and_z_at_300_k_w_per_m_k": [0.958, 1.01, 1.02], "by_temperature_w_per_m_k": {"100 K": 0.367, "150 K": 0.591, "200 K": 0.765, "250 K": 0.896, "300 K": 0.997, "400 K": 1.13, "500 K": 1.22, "600 K": 1.27}, "notes_on_the_results": {"cautions": ["In this cell, halving or doubling the Gaussian changes the value at 100 K by 18%."]}}, "dielectric_response": {"method": "Perturbation theory in r²SCAN+rVV10 by our DFT code, on a shifted 2×2×2 mesh, with the ions' part from the harmonic modes at Γ. One soft mode can dominate that part in a cell.", "known_error": "These weren't checked against measurements, and defect levels in a quenched cell's gap can inflate them. In 16 cells the electronic constant was a median 7% above that of a method in VASP, and the static one 11%.", "electronic_dielectric_constant": 5.64, "static_dielectric_constant": 7.39, "mean_born_charges_e": {"B": 1.23, "C": -1.12, "H": -0.02, "Si": 2.44}}, "run_times": ["r²SCAN+rVV10 relaxation, perturbation theory with a field and Allen–Feldman sums in our DFT code (128 atoms): 758 s on 16 vCPUs (AMD EPYC)."]}